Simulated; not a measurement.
{"formula": "SrNb4O11", "space_group": "P6_322", "property": "point defect", "of": {"defect": "Sr vacancy"}, "method": {"name": "r²SCAN supercell at one k-point, searched from several starting structures in PBEsol, corrected for its size, and set against HSE06's band edges", "program": "VASP 6.6.1, with our DFT code for the band edges and the permittivity, and pydefect 0.10.1 for the correction"}, "notes": ["Charges from +2 to −2 were calculated, in a supercell of 96 atoms whose images lie 10.9 Å apart. There, at one mean-value k-point, away from Γ, VASP relaxed 35 defect structures with PBEsol, and then, with r²SCAN, the best at each charge that the defect held. A relaxation stops, often at its first step in the second functional, once it is predicted to gain under 4 meV more in the first or 8 meV in the second, and that gain is counted. One that runs out of steps may have up to 50 meV left. The size correction (after Kumagai and Oba) uses a static permittivity of 82 to over 200 by axis.", "At a charge of 0 or above, the vacancy's holes can bond the anions around it in many ways. So further starting structures brought those anions together, or moved one towards the empty site. The most promising new structures, if any, were also relaxed in r²SCAN, and count where it finds them clearly lower. A still lower one isn't ruled out.", "Each charge's spin was chosen at a k-point that splits degenerate levels, and in PBEsol unless another came close there, so a higher one may be the true one. Only the nearest neighbours are listed, so longer bonds may be left out. In such a compound of Nb, HSE06's gap may be too wide as well as too narrow, and the levels' depths err with it. The edges' error also passes into the formation energies of charged states, and of those with a shallow or localised carrier.", "The remaining notes are on the crystal's structure and ground state.", "In a wide-gap oxide of Ti, V, Nb, Ta, Mo or W, the gap in r²SCAN is typically 0 to 15% below the measured edge of absorption, by our tests."], "values": {"host_band_gap_eV": 4.2, "stable_charges": [2, -2], "further_charges_may_be_stable": true, "transition_levels": [{"charges": "+2/-2", "above_valence_band_eV": 1.27, "below_conduction_band_eV": 2.93}], "formation_energy_with_fermi_level_at_valence_band_top_eV": {"+2": 0.76, "+1": 2.11, "0": 3.79, "-2": 5.84}, "formation_energy_with_fermi_level_in_mid_gap_eV": 1.64, "growth_for_these_energies": {"favours_the_defect": "most", "chemical_potentials_from_elements_at_0_K_eV": {"Sr": -6.9}, "in_equilibrium_with": ["O₂ gas at 1000 K and 1 bar", "solid Nb₂O₅ from the Materials Project"]}, "opposite_growth": {"chemical_potentials_from_elements_at_0_K_eV": {"Sr": -4.43}, "in_equilibrium_with": ["solid SrNb₂O₆ from the Materials Project", "solid Nb₁₂O₂₉ from the Materials Project"], "adds_to_formation_energy_eV": 2.47}, "unpaired_electrons": {"+2": 2, "-2": 0}}, "structure": {"cell": {"a": 6.28, "c": 12.35}, "sites": [["Sr", "2c", "1/3", "2/3", 0.25], ["Nb", "2d", "1/3", "2/3", 0.75], ["Nb", "6g", 0.6446, 0, 0], ["O", "4f", "1/3", "2/3", 0.0346], ["O", "6g", 0.2425, 0, 0], ["O", "12i", 0.0626, 0.4367, 0.6538]], "relaxed_in": "r²SCAN", "starting_structure": "a guess, made by putting other elements into another crystal's structure, and relaxing or resizing it with learned potentials"}, "ground_state": {"method": "r²SCAN", "program": "our DFT code", "energy_above_hull_meV_per_atom": 0, "magnetic_order": "none"}, "notes_on_the_results": {"notes": ["Aligned by the mean electrostatic potential, HSE06's valence-band top lies 0.71 eV below r²SCAN's, and its conduction-band bottom 0.35 eV above r²SCAN's, whose gap is 3.15 eV with the supercell's settings. Unless it is said below, a deep level stays put while those edges move, so its depth changes by that edge's shift.", "The level (+2/−2) takes more than one electron at once (negative U), and there the charge +1 lies 0.09 eV higher, 0 lies 0.49 eV higher and −1 lies 0.66 eV higher with its hole self-trapped (and its self-interaction taken out).", "At a charge of −2, its 8 nearest O (at first 2.53 to 2.66 Å away) move about 0.05 Å outwards. At a charge of +2, with two unpaired electrons and 97% of the atoms' spin on two O, one O atom nearby moves 2.5 Å, into the empty site, and then has 1 O at 1.23 Å, while one other O atom moves 1.4 Å.", "At a charge of 0 it or the atoms near it can rearrange, but the best such structure that was found misses being stable by 0.49 eV where it comes nearest: one O atom nearby moves 1.3 Å, and then has 1 O at 1.50 Å.", "At a charge of +2 the defect can capture an electron from the conduction-band bottom, which frees 2.84 eV. Its luminescence isn't settled, since with the atoms held the charge of +1 didn't stay on the defect, so these numbers are only for information. The atoms then rearrange, by 19.4 amu^½ Å in mass-weighted distance, and give 2.52 eV to phonons, so the emission peaks at 0.32 eV. Of that relaxation, 0.15 eV is the correction for the cell's size, mostly for the ions' polarisation beyond it. The motion and its forces are only those within the cell. An atom moves by 1.5 Å or more, so that distance is too long if a like site lies nearer. By the forces that set off that motion, the phonons' mean energy is 23 meV, and so the Huang–Rhys factor is 110. That makes the band 0.57 eV wide at half its height in the cold, and 0.88 eV at 300 K. The two states' parabolas cross 0.01 eV up, which is the classical barrier to capture without light. Any error in HSE06's gap passes into these energies. This capture is at the level (+2/+1), 1.36 eV above the valence-band top and 2.84 eV below the conduction-band bottom. That isn't among the levels above, since the state at a charge of +1 misses being stable by 0.09 eV where it comes nearest. In that state, with one unpaired electron and 92% of the atoms' spin on two O, one O atom nearby moves 1.3 Å, and then has 1 O at 1.35 Å.", "With the Fermi level at the valence-band top, the formation energy is 5.23 eV at a charge of −1. By these runs that charge is never stable.", "O₂ is taken as no richer than at 1000 K and 1 bar, and all else is at 0 K. With the Fermi level less than 1.28 eV below the conduction-band bottom its energy is below zero, so it would form until it had pushed the Fermi level back."], "on_the_method": {"known_error": "This sort of defect wasn't checked systematically, but donors' levels deeper than 0.1 eV were 0.4 eV from measured ones on average, and anion vacancies' 0.6 eV; formation energies were 0.5 eV off for Schottky and Frenkel pairs, nearly all in halides, and a like calculation of neutral oxygen vacancies was 0.8 eV off."}}, "run_times": {"this_property": ["Our DFT code, r²SCAN single point (32 atoms, 32 k-points): 16 s on 4 vCPUs (AMD EPYC).", "Our DFT code, HSE06 single point with band energies (32 atoms, 18 k-points, bands at 2 k-points): 89 s on 16 vCPUs (AMD EPYC).", "Our DFT code, r²SCAN single point with band energies (32 atoms, 75 k-points, bands at 4 k-points): 27 s on 4 vCPUs (AMD EPYC).", "Our DFT code, r²SCAN DFPT Γ-point phonons, permittivity and Born charges with their ground state (32 atoms, 32 k-points, further k-points of its own for the field's response): 83 s on 16 vCPUs (AMD EPYC).", "Our DFT code, r²SCAN DFPT Γ-point phonons with their ground state (32 atoms, 108 k-points): 3.6 min on 16 vCPUs (AMD EPYC).", "pydefect, finite-size charge corrections, 38 runs: 2 to 5 s each on 4 vCPUs, summing to 94 s.", "Its runs, timed or not, include those on the perfect crystal, and any on an element, but not those behind its hull of competing phases."]}}